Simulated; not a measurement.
{"formula": "NaBaPdH3", "space_group": "P6_3/mmc", "property": "doping limits", "method": {"name": "r²SCAN supercells of the charged native defects, at one k-point, corrected for their size, and set against HSE06's band edges", "program": "VASP 6.6.1, with our DFT code for the band edges and the permittivity, and pydefect 0.10.1 for the correction", "known_error": "Where two crystals' limits differed by 0.75 eV or more, the one with the lower value had reached the higher measured carrier density in 26 of 26 p-type pairs, mostly against three oxides, and 36 of 47 n-type ones, and in wide gaps the limits can be too hopeful by 0.7 eV or more."}, "notes": ["A limit is the Fermi level at which the first of these native defects costs nothing, and says nothing of whether a dopant dissolves or is shallow.", "The remaining notes are on the crystal's structure and ground state.", "The gap in r²SCAN is typically 20 to 30% too narrow, by our tests."], "structure": {"cell": {"a": 6.066, "c": 6.055}, "sites": [["Na", "2a", 0, 0, 0], ["Ba", "2c", "1/3", "2/3", 0.25], ["Pd", "2d", "1/3", "2/3", 0.75], ["H", "6h", 0.8312, 0.6624, 0.25]], "relaxed_in": "r²SCAN", "starting_structure": "a calculated one from the Materials Project"}, "values": {"host_band_gap_eV": 2.34, "p_type_limit_above_valence_band_eV": 0.75, "n_type_limit_below_conduction_band_eV": 0.32, "growth_for_these_limits": "the one that needs the least gas"}, "ground_state": {"method": "r²SCAN", "program": "our DFT code", "energy_above_hull_meV_per_atom": 0, "magnetic_order": "none"}, "notes_on_the_results": {"notes": ["The limits are from vacancies of Na, Ba, Pd and H; interstitial Na, Ba, Pd and H; the antisites Na on Pd, Na on H, Ba on Na, Ba on Pd, Ba on H, Pd on Na, Pd on Ba, Pd on H, H on Na, H on Ba, H on Pd and Na on Ba. Net charges are in brackets, with any spin. The elements' usual charges are no guide here, so each is taken with its electrons paired at growing charges of both signs, up to one that is too great for it, and beyond 4 only as far as its ions' full charges lead. One that involves only Na or Ba keeps its usual charge, though. Unpaired electrons are tried where one of those states has a level for them. A listed state needn't be the defect's stable one anywhere in the gap, and at a high charge may include carriers that the host traps beside it. A defect that rebuilds its bonds in a way that wasn't calculated may cost less, which would make a limit too hopeful. The supercell has 72 atoms, and its images lie 10.5 Å apart. There, at one mean-value k-point, away from Γ, VASP relaxed 147 defect structures with PBEsol, and then, with r²SCAN, each defect's best at each charge that it held. A relaxation stops, often at its first step in the second functional, once it is predicted to gain under 4 meV more in the first or 8 meV in the second, and that gain is counted. One that runs out of steps may have up to 50 meV left. The size correction (after Kumagai and Oba) uses a static permittivity of 12.8 to 17.0 by axis.", "Aligned by the mean electrostatic potential, HSE06's valence-band top lies 0.44 eV below r²SCAN's, and its conduction-band bottom 0.12 eV above r²SCAN's, whose gap is 1.78 eV with the supercell's settings. The chemical potentials are bounded by the crystal's competing phases, calculated in our DFT code with r²SCAN at 0 K, and by H₂ at 1000 K and 1 bar, with free energies from CODATA and the NIST-JANAF tables. Any lower form of its own formula is ignored.", "p-type limit: 0.75 eV, counted from the valence-band top into the gap. With the Fermi level there, the H vacancy (+) costs nothing. This is with chemical potentials, counted from the elements at 0 K, of −0.04 eV for Na, −0.86 eV for Ba, −0.54 eV for Pd and −0.54 eV for H, in equilibrium with solid Ba₂PdH₄ from the Materials Project, solid BaPd₂ from the Materials Project and solid NaH from the Materials Project. By these energies the crystal can't form from H₂ at 1000 K and 1 bar (−0.71 eV for H), so the growth that needs the least of that gas is taken, whether or not it is the best. For p-type doping it is usually the worst.", "In that growth, with the Fermi level at the valence-band top, the formation energies, in the order in which the donors would pin it, are −0.75 eV for the H vacancy (+), −0.75 eV for Pd on Na (3+), −0.47 eV for Na on H (2+), −0.36 eV for Pd on Na (2+, spin 1/2), −0.12 eV for interstitial H (+), −0.09 eV for Pd on Na (+), −0.05 eV for Ba on Na (+), −0.01 eV for Na on Pd (+), 0.35 eV for Ba on H (3+), 0.20 eV for interstitial Na (+), 0.48 eV for interstitial Pd (2+), 0.81 eV for Ba on Pd (2+), 0.95 eV for interstitial Ba (2+), 1.99 eV for H on Ba (4+, spin 1/2), 0.51 eV for Pd on H (+), 0.52 eV for H on Pd (+), 1.72 eV for H on Ba (3+), 0.62 eV for Na on H (+, spin 1/2), 2.48 eV for Pd on Ba (4+), 2.09 eV for Pd on Ba (3+, spin 1/2), 1.43 eV for H on Ba (2+, spin 1/2), 1.63 eV for H on Na (2+, spin 1), 1.74 eV for Ba on H (2+, spin 1/2), 1.97 eV for Pd on Ba (2+), 1.20 eV for interstitial Pd (+, spin 1/2), 1.68 eV for H on Ba (+), 1.74 eV for H on Na (+, spin 1/2), 2.49 eV for interstitial Ba (+, spin 1/2), 2.71 eV for Pd on Ba (+, spin 1/2) and 3.07 eV for Ba on H (+, spin 1). Where a defect costs more at a greater charge, by these energies it never takes that charge with the Fermi level in the gap. For Ba on Pd (+), a lower form of Pd on Ba (4+) and a lower form of H on Ba (3+) there is only a rough estimate from PBEsol, by which each would pin the Fermi level later. Around the H vacancy (+), its nearest Pd (at first 1.73 Å away) moves about 0.4 Å outwards.", "n-type limit: 0.32 eV, counted from the conduction-band bottom into the gap. With the Fermi level there, the Na vacancy (−) costs nothing. This is in the same growth.", "In that growth, with the Fermi level at the conduction-band bottom, the formation energies, in the order in which the acceptors would pin it, are −0.32 eV for the Na vacancy (−), −0.13 eV for Na on Ba (−), 0.08 eV for the H vacancy (−), 0.28 eV for H on Ba (3−), 0.52 eV for H on Na (2−), 0.54 eV for Pd on Ba (2−), 0.29 eV for interstitial H (−), 0.61 eV for H on Ba (2−, spin 1/2), 0.63 eV for the Ba vacancy (2−), 0.32 eV for Pd on Na (−), 1.40 eV for Pd on Ba (3−, spin 1/2), 1.89 eV for Pd on Ba (4−), 0.78 eV for H on Pd (−), 0.93 eV for H on Ba (−), 1.11 eV for Pd on H (−), 1.49 eV for H on Na (−, spin 1/2), 1.64 eV for Pd on Ba (−, spin 1/2), 1.73 eV for the Ba vacancy (−, spin 1/2), 4.86 eV for Ba on Pd (2−) and 4.73 eV for Ba on Pd (−, spin 1/2). Where a defect costs more at a greater charge, by these energies it never takes that charge with the Fermi level in the gap. For a lower form of Ba on Pd (2−), Ba on H (−) and Ba on H (3−) there is only a rough estimate from PBEsol, by which each would pin the Fermi level later. Around the Na vacancy (−), its 6 nearest H (at first 2.33 Å away) move about 0.1 Å outwards.", "The Pd vacancy (2+), the Pd vacancy (+), the H vacancy (3+), the H vacancy (2+), interstitial Na (2+), interstitial Pd (4+), interstitial Pd (3+), interstitial H (3+), interstitial H (2+), Na on Pd (3+), Na on Pd (2+), Na on H (4+), Na on H (3+), Ba on Pd (4+), Pd on H (3+), Pd on H (2+), H on Na (4+), H on Na (3+), H on Pd (3+) and H on Pd (2+) are left out, since each doesn't hold that charge here, and takes electrons from the valence band or from distant atoms. The Pd vacancy (2−), the H vacancy (3−), the H vacancy (2−), interstitial Pd (2−), interstitial Pd (−), interstitial H (3−), interstitial H (2−), Na on Pd (−), Na on H (2−), Ba on Pd (4−), Pd on Na (3−), Pd on Na (2−), Pd on H (3−), Pd on H (2−), H on Na (4−), H on Na (3−), H on Pd (3−) and H on Pd (2−) are left out, since each doesn't hold that charge here, and gives electrons to the conduction band or to distant atoms. Whether a defect holds a charge was tested only in PBEsol or r²SCAN, so a state that is left out might be held with the Fermi level between r²SCAN's band edge and HSE06's. A hole or an electron in a wide orbital that is made of a band's own states is taken to move with that band's edge from r²SCAN to HSE06. The formation energies above include that change, which is 0.12 eV for Ba on H (2+, spin 1/2), 0.44 eV for H on Na (2+, spin 1), 0.44 eV for H on Na (+, spin 1/2) and 0.12 eV for Ba on Pd (−, spin 1/2)."]}, "run_times": {"this_property": ["Our DFT code, r²SCAN single point (12 atoms, 4×4×4 k-mesh): 6 s on 4 vCPUs (AMD EPYC).", "Our DFT code, HSE06 single point with band energies (12 atoms, 4×4×4 k-mesh, bands at 4 k-points): 49 s on 16 vCPUs (AMD EPYC).", "Our DFT code, r²SCAN single point with band energies (12 atoms, 5×5×5 k-mesh, bands at 4 k-points): 8 s on 4 vCPUs (AMD EPYC).", "Our DFT code, r²SCAN DFPT Γ-point phonons, permittivity and Born charges with their ground state (12 atoms, 5×5×5 k-mesh, further k-points of its own for the field's response): 33 s on 16 vCPUs (AMD EPYC).", "Our DFT code, r²SCAN DFPT Γ-point phonons with their ground state (12 atoms, 7×7×7 k-mesh): 29 s on 16 vCPUs (AMD EPYC).", "pydefect, finite-size charge corrections, 199 runs: 2 to 4 s each on 4 vCPUs, summing to 9.1 min.", "Its runs, timed or not, include those on the perfect crystal, and any on an element, but not those behind its hull of competing phases."]}}